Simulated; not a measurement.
{"formula": "SrRu2O6", "space_group": "P-31m", "property": "core-level shift in X-ray photoemission", "of": {"line": "Sr 3d", "reference": "strontium, in space group 225"}, "method": {"name": "r²SCAN without spin–orbit coupling, with a core electron taken out of one atom in a supercell of 54 atoms, and the valence electrons relaxed (ΔSCF). Our own script subtracts the reference crystal's result", "program": "VASP 6.6.1, with our DFT code and pydefect 0.10.1 for a charged supercell's images", "known_error": "Our only tests on magnets were ten lines of Fe, Co, Ni, NiO, Co₃Sn₂S₂, CuBi₂O₄ and VN (to which r²SCAN gives moments), of which divalent Cu's lay 1.5 eV below the measured one, and the others from 0.7 below to 0.4 above, while in ionic oxides without moments most lines were about 1 eV too high."}, "notes": ["The hole leaves the supercell charged. The screening part includes a correction of +0.25 eV for its periodic images, with the electrons' permittivity of 4.0 to 10.1 that our DFT code gives in PBEsol+U.", "Counted from the valence band's top, as the known error's measurements of such crystals are too, a shift tells as much of that top as of the atom's charge. Counted from the Fermi level, as most spectra are, the line would lie higher by up to that top's real distance from the conduction band. The top is r²SCAN's, whose error differs between kinds of state, so a small shift between two crystals with unlike tops may be the functional's.", "A positive shift is a higher binding energy than the reference's. The initial-state part is from the level's depth in the ground state, and the screening part is positive where the hole is screened less well than in the reference. Satellites, vibrations and surfaces are left out.", "The level's depth is from the crystal's own cell, and the screening part from two runs of the supercell with the same settings, with the hole and without. There the hole's atom is a species of its own, and the others may have softer PAW files.", "The reference was calculated at its measured structure.", "The remaining notes are on the crystal's structure and ground state.", "r²SCAN can choose the wrong magnetic order, or give one to a crystal that really has none."], "caution": "The crystal's structure or ground state is in some doubt; see the notes after the results.", "structure": {"cell": {"a": 5.216, "c": 5.255}, "sites": [["Sr", "1a", 0, 0, 0], ["Ru", "2d", "1/3", "2/3", 0.5], ["O", "6k", 0.379, 0, 0.2999]], "relaxed_in": "r²SCAN", "starting_structure": "a calculated one from the Materials Project"}, "values": {"binding_energy_from_the_valence_band_top_eV": 131.72, "binding_energy_shift_eV": -2.48, "initial_state_part_eV": -3.97, "screening_part_eV": 1.49, "counted_from": "the valence band's top", "reference_counted_from": "the Fermi level"}, "ground_state": {"method": "r²SCAN", "program": "our DFT code", "energy_above_hull_meV_per_atom": 0, "magnetic_order": "antiferromagnetic"}, "notes_on_the_results": {"notes": ["The spins were started in the crystal's antiferromagnetic order. The reference, strontium, is calculated with no moments allowed, so any shift includes what the moments themselves do.", "The remaining notes are on the crystal's structure and ground state.", "Without a U, the gap in r²SCAN of a compound with moments on an open d shell can be several times too narrow.", "The ground state leaves out spin–orbit coupling, which is strong on Ru, and can change or remove the moments, and with them the order and any gap."]}, "run_times": {"this_property": ["Our DFT code, PBEsol+U DFPT permittivity and Born charges with their ground state (18 atoms, 196 k-points, 256-point k-mesh for the field's response in a reduced basis, spin-polarised): 3.5 min on 16 vCPUs (AMD EPYC).", "pydefect, image-charge correction: 2 s on 4 vCPUs (Intel Xeon).", "Its runs, timed or not, include those on its reference."]}}